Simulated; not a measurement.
{"material": "amorphous Ge₅Se₉₅", "family": "selector and phase-change alloys", "design": {"base": "Se", "second": "Ge", "second_percent": 5, "third": null, "third_percent": 0, "fourth": null, "fourth_percent": 0}, "nominal_atomic_percent": {"Ge": 5.0, "Se": 95.0}, "method": "One cell of this glass, which learned potentials quenched from the melt and DFT then relaxed. One cell's values scatter about the glass's. The melts were cooled under a load, which was chosen to bring six trial glasses near their measured densities. So fast a quench leaves more disorder than a real glass has, and the composition may really crystallise or unmix. VASP then calculated the cells in r²SCAN+rVV10 at one k-point, without spin. A cell counts as relaxed if no force is over 0.15 eV/Å. A learned potential proposes how the ions follow a strain or a field, and directions in which it slides are pinned. That can leave one cell's modulus a fifth too high. The moduli are Voigt's averages, an upper bound. Neighbours are counted within 0.4 Å of the sum of their covalent radii but not across four-membered rings, and their means are over the atoms. The mean bond length averages each kind of bond's median. The formation energy is from the elements' crystals and molecules, whose runs had their own cutoff and k-meshes, with no correction. The electrons' responses are plain r²SCAN's. The spectrum is of independent electrons on a finer mesh, with the empty bands raised by HSE06's shift. Tauc's line is fitted where α is 100,000 to 400,000 per cm. The index is at 1550 nm, from that spectrum alone. The index leaves out the defects' absorption, below the Tauc gap or under 0.25 eV in r²SCAN. A nearly gapless cell's index can be a fifth from the others'.", "check_against_measurements": {"summary": "Against measurements on chalcogenide films and glasses, this method's mean error, and its root-mean-square error in a change, were: density 3% low and 4% (32 cases, and 1 with no value); Young's modulus 14% low and 20% (32 cases); index 7% high and 11% (18 cases); dielectric constant κ 4% high and 24% (8 cases, and 2 with no value); Tauc gap 22% low and 29% (27 cases). Over amorphous materials of all sorts, they were 1% high and 2% for 50 bond lengths, and 1% high and 13% for 53 coordination numbers. Between like materials the Tauc gap did no better than predicting no change. There were too few cases to judge dielectric constant κ. No formation energy or thermal conductivity was compared.", "properties": {"density": {"bar": "met", "least_change_taken_as_resolved": "10%"}, "Young's modulus": {"bar": "missed, with an error in a change of 20%, against a bar of 13% and 44% for predicting no change", "least_change_taken_as_resolved": "22%"}, "refractive index": {"bar": "missed, with an error in a change of 11%, against a bar of 3.5% and 22% for predicting no change", "least_change_taken_as_resolved": "13%"}, "mean bond length": {"bar": "missed, with an error in a change of 2.7% among films, against a bar of 2% and 22% for predicting no change", "least_change_taken_as_resolved": "4%"}, "mean coordination number": {"bar": "missed, with an error in a change of 13% (15% among films), against a bar of 10% and 69% for predicting no change", "least_change_taken_as_resolved": "17%"}}, "failed": {"Tauc gap, between like materials": "an error in a change of 29%, against a bar of 9% and 24% for predicting no change"}}, "atoms_in_the_cell": {"Ge": 5, "Se": 95}, "density_g_per_cm3": 4.164, "youngs_modulus_gpa": 11.576, "mean_coordination": 2.1, "mean_bond_length_angstrom": 2.359, "formation_energy_ev_per_atom": 0.044, "static_dielectric_constant": 7.593, "refractive_index": 2.553, "tauc_gap_ev": 1.585, "bulk_modulus_gpa": 9.419, "shear_modulus_gpa": 4.469, "electronic_dielectric_constant": 6.488, "hse06_gap_between_levels_at_gamma_ev": 1.985, "failures": [], "structure_from_the_learned_potential": {"cubic_cell_side_angstrom": 14.659, "positions_angstrom": {"Ge": [[1.198, 8.592, 2.062], [3.325, 7.626, 0.09], [9.043, 7.959, 4.404], [3.367, 9.937, 9.57], [0.872, 14.36, 3.092]], "Se": [[9.881, 5.497, 11.011], [4.16, 13.903, 1.962], [9.312, 10.509, 1.694], [9.151, 5.567, 13.222], [1.764, 6.015, 5.474], [5.466, 8.675, 0.456], [7.166, 13.77, 13.973], [7.248, 10.74, 7.002], [13.317, 11.566, 8.008], [8.183, 3.913, 6.262], [12.879, 2.428, 11.929], [0.2, 9.02, 11.167], [12.012, 13.054, 3.478], [10.115, 12.939, 7.003], [4.452, 6.444, 9.866], [11.304, 10.654, 0.493], [6.66, 8.195, 4.235], [3.47, 5.708, 13.34], [14.027, 11.132, 11.53], [8.263, 6.665, 1.369], [6.489, 11.737, 9.062], [11.911, 6.927, 5.892], [3.359, 10.568, 11.871], [13.945, 1.891, 8.228], [2.74, 6.809, 2.253], [2.279, 3.771, 5.45], [5.357, 6.086, 12.013], [8.572, 2.125, 3.647], [1.427, 9.01, 14.394], [14.272, 3.531, 13.5], [4.868, 1.991, 8.831], [9.758, 7.584, 6.639], [1.773, 10.599, 3.243], [9.754, 6.098, 3.051], [13.496, 8.197, 7.003], [14.1, 0.576, 11.286], [8.579, 8.873, 11.652], [2.724, 1.49, 11.893], [3.791, 9.974, 4.209], [10.887, 1.984, 3.534], [6.275, 0.587, 12.355], [11.083, 11.495, 8.654], [7.431, 3.958, 13.347], [8.454, 7.137, 10.066], [14.261, 1.493, 3.992], [11.55, 8.705, 13.85], [14.002, 12.663, 2.31], [13.647, 5.535, 9.174], [0.819, 5.694, 10.725], [0.961, 12.412, 12.899], [5.297, 8.533, 9.239], [7.033, 4.929, 8.042], [8.569, 14.282, 10.299], [0.704, 13.792, 6.412], [8.353, 11.897, 10.483], [10.625, 1.872, 8.342], [10.43, 3.735, 6.935], [7.917, 0.749, 5.439], [3.338, 3.353, 3.395], [6.454, 12.087, 5.243], [8.139, 13.329, 4.259], [10.627, 14.557, 13.49], [5.618, 1.069, 2.226], [1.275, 8.915, 9.057], [4.511, 1.868, 13.334], [13.893, 2.467, 1.889], [13.546, 10.359, 6.019], [14.257, 5.729, 12.697], [2.989, 9.181, 6.303], [3.668, 6.99, 6.595], [3.095, 2.946, 10.048], [3.531, 11.871, 8.166], [6.308, 5.423, 1.762], [2.139, 0.07, 1.098], [14.345, 4.112, 7.488], [11.144, 0.127, 2.118], [6.766, 3.141, 9.539], [3.065, 13.469, 9.868], [6.566, 11.57, 13.552], [2.411, 13.733, 4.793], [4.522, 12.607, 11.525], [10.71, 14.494, 11.144], [9.993, 10.083, 3.915], [13.546, 6.056, 1.358], [8.386, 2.589, 0.37], [4.93, 10.935, 0.576], [13.739, 7.825, 2.851], [5.2, 2.063, 4.277], [0.578, 4.424, 1.846], [10.509, 2.143, 14.149], [11.551, 0.092, 7.02], [1.392, 0.888, 7.89], [13.96, 13.932, 13.35], [10.859, 9.433, 11.732], [6.014, 5.983, 4.075]]}}, "structure_relaxed_by_dft": {"cubic_cell_side_angstrom": 14.638, "positions_angstrom": {"Ge": [[1.412, 8.742, 2.17], [3.387, 7.82, 14.618], [8.99, 8.025, 4.213], [3.295, 10.027, 9.615], [1.003, 14.464, 2.82]], "Se": [[9.933, 5.332, 10.665], [4.281, 13.909, 1.898], [9.325, 10.709, 1.647], [9.667, 5.253, 12.928], [1.849, 5.95, 5.192], [5.591, 8.748, 14.395], [7.133, 13.958, 13.996], [6.951, 10.869, 7.179], [13.171, 11.392, 8.032], [8.228, 3.857, 6.311], [12.642, 2.355, 11.672], [0.104, 9.125, 11.326], [12.515, 12.743, 3.715], [9.97, 12.845, 7.061], [4.314, 6.487, 9.841], [11.386, 10.602, 0.536], [6.604, 8.166, 4.092], [3.373, 5.83, 13.294], [13.832, 11.206, 11.713], [8.088, 6.727, 1.19], [6.372, 11.946, 9.286], [11.764, 6.773, 5.794], [3.381, 10.623, 11.914], [13.873, 1.942, 7.873], [3.123, 7.105, 2.235], [2.315, 3.687, 5.131], [5.283, 6.119, 11.972], [8.813, 2.026, 3.7], [1.453, 9.221, 14.474], [13.881, 3.606, 13.245], [4.81, 1.959, 8.969], [9.627, 7.551, 6.458], [1.887, 10.759, 3.385], [9.873, 6.39, 2.693], [13.356, 8.029, 6.937], [14.261, 0.895, 10.879], [8.477, 8.542, 11.85], [2.616, 1.754, 11.986], [3.63, 10.013, 4.725], [11.09, 1.655, 3.874], [6.19, 0.728, 12.323], [10.929, 11.342, 8.645], [7.942, 3.586, 13.075], [8.344, 7.084, 10.054], [14.303, 1.584, 3.734], [11.459, 8.603, 13.941], [14.163, 12.765, 2.001], [13.643, 5.458, 8.896], [0.707, 5.737, 10.576], [0.815, 12.529, 12.989], [5.127, 8.532, 9.046], [6.915, 4.91, 7.97], [9.008, 14.096, 10.669], [0.717, 13.654, 6.148], [8.263, 11.812, 10.66], [10.34, 1.7, 8.601], [10.371, 3.62, 7.244], [7.84, 0.773, 5.448], [3.435, 3.344, 3.107], [6.107, 12.231, 5.45], [7.897, 13.241, 4.386], [10.631, 13.976, 14.135], [5.807, 1.059, 2.082], [1.128, 9.155, 9.174], [4.544, 2.178, 13.231], [13.867, 2.679, 1.709], [13.399, 10.226, 6.011], [13.904, 5.786, 12.385], [2.361, 8.946, 6.449], [3.474, 6.928, 6.678], [2.982, 3.018, 9.998], [3.467, 12.012, 8.261], [6.441, 5.226, 1.822], [2.338, 0.125, 0.859], [14.502, 4.154, 7.195], [10.852, 14.098, 2.899], [6.677, 3.227, 9.59], [2.844, 13.525, 9.983], [6.566, 11.733, 13.634], [2.492, 13.869, 4.582], [4.356, 12.77, 11.645], [11.001, 13.781, 11.795], [9.833, 10.228, 3.898], [13.807, 6.276, 1.236], [8.641, 2.51, 0.385], [5.197, 10.803, 0.83], [13.988, 7.831, 2.975], [5.322, 2.147, 4.08], [0.722, 4.534, 1.542], [10.768, 1.627, 14.595], [11.401, 0.03, 7.273], [1.204, 0.661, 7.751], [14.101, 14.367, 13.055], [10.723, 9.312, 11.842], [6.148, 5.9, 4.14]]}}, "run_times": ["melt and quench on a learned NEP in LAMMPS, and an anneal on PET-MAD-S 1.6, 6 runs (100 atoms): 659 to 1,454 s each on 4 vCPUs (AMD EPYC, Intel Xeon).", "r²SCAN+rVV10 relaxation in VASP, 6 runs (100 atoms): 532 to 2,334 s each on 16 vCPUs (AMD EPYC, Intel Xeon).", "r²SCAN response to a field in VASP, 4 runs (100 atoms): 1,470 to 2,421 s each on 16 vCPUs (AMD EPYC, Intel Xeon).", "r²SCAN+rVV10 force constants in VASP, 4 runs (100 atoms): 501 to 752 s each on 16 vCPUs (AMD EPYC).", "r²SCAN+rVV10 elastic constants in VASP, 6 runs (100 atoms): 792 to 1,431 s each on 16 vCPUs (AMD EPYC, Intel Xeon).", "HSE06 levels in VASP, 4 runs (100 atoms): 128 to 249 s each on 16 vCPUs (AMD EPYC).", "r²SCAN optical spectrum in VASP, 4 runs (100 atoms): 661 to 989 s each on 16 vCPUs (AMD EPYC)."]}